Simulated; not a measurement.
{"formula": "RhI3", "space_group": "C2/m", "property": "band gap", "method": {"name": "HSE06, without phonons or spin–orbit coupling, but for the values that name the coupling", "program": "dft", "known_error": "In our tests on 13 compounds of Ru, Rh or Os without moments, to which it gave under 2.3 eV, HSE06's gap was always wider than the measured one, by 0.35 eV on average."}, "notes": ["HSE06's band edges were sought on its k-mesh, at points where the ground state's bands lie at or near their edges, and where its own levels pointed to a narrower gap. So a place that symmetry doesn't fix is usually taken from those bands, and is only rough.", "The change that spin–orbit coupling makes to the gap is from HSE06 made self-consistent with it.", "Coordinates of k are in the reciprocal axes of the conventional cell."], "values": {"band_gap_eV": 1.9, "gap_type": "indirect", "valence_top_at": "near k = (0.14, 1, −0.19)", "conduction_bottom_at": "near k = (0.17, 0.97, 0.37)", "least_direct_gap_eV": 2.01, "least_direct_gap_at": "zone-boundary point k = (0, 1, 0)", "band_gap_with_spin_orbit_eV": 1.51, "least_direct_gap_with_spin_orbit_eV": 1.59}, "measured": ["Measured: optical gap 1.2 eV (powder)."], "structure": {"cell": {"a": 6.799, "b": 11.774, "c": 6.837, "beta": 107.87}, "sites": [["Rh", "4g", 0, 0.1666, 0], ["I", "4i", 0.2187, 0, 0.234], ["I", "8j", 0.2471, 0.3238, 0.2309]], "relaxed_in": "r²SCAN+rVV10", "starting_structure": "a calculated one from the Materials Project"}, "ground_state": {"method": "r²SCAN+rVV10", "program": "dft", "energy_above_hull_meV_per_atom": 0, "band_gap_eV": 1.15, "band_gap_with_spin_orbit_eV": 1.0, "magnetic_order": "none"}, "run_times": {"this_property": ["HSE06 single point with band energies, 2 runs (8 atoms): 16 s (18 k-points, bands at 4 k-points) and 31 s (63 k-points, bands at 7 k-points) on 16 vCPUs (Intel Xeon).", "HSE06+SOC single point with band energies (8 atoms, 18 k-points, bands at 4 k-points): 2.6 min on 16 vCPUs (Intel Xeon).", "Together these used 54 vCPU-minutes."]}}